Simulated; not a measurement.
{"formula": "Rb2Np(PO4)2", "space_group": "P-3", "property": "electric field gradients and quadrupole couplings", "method": {"name": "r²SCAN+U (U = 1 eV on Np)", "program": "dft", "known_error": "In our tests on 74 crystals, none a known magnet or with a U, 83 quadrupole couplings lay typically 10% from the measured ones, but small ones can be far off, and in four salts with nearly degenerate d orbitals Fe's Mössbauer splittings were mostly 1.6 to 3 times too large."}, "notes": ["The gradients are for atoms at rest. Vzz is the tensor's principal value of largest size. A coupling is the size of eQVzz/h, for the isotope's tabulated quadrupole moment Q (Stone, IAEA, INDC(NDS)-0833, 2021). A site's number counts its element's sites in the structure's order.", "Spin–orbit coupling is left out, which can move the gradients at and beside Np. In our tests it moved some heavy elements' by next to nothing, and Bi's in Bi₂Se₃ by over half.", "The gradients are those of the magnetic state, whose order, uneven filling of the orbitals or slight distortion can give a site a gradient or an asymmetry that the structure's symmetry forbids. Where it makes a site's atoms differ, the largest is given. An NQR line leaves out the hyperfine field of that order, which would split it.", "The remaining notes are on the crystal's structure and ground state.", "The ground state's moments on neptunium are the spins alone, without the orbital moments that spin–orbit coupling brings. The real moments on neptunium, and their order, may be quite different, or they may vanish.", "r²SCAN+U can choose the wrong magnetic order, or give one to a crystal that really has none."], "caution": "The crystal's structure or ground state is in some doubt; see the notes after the results.", "structure": {"cell": {"a": 5.332, "c": 9.593}, "sites": [["Rb", "2d", "1/3", "2/3", 0.3544], ["Np", "1a", 0, 0, 0], ["P", "2d", "1/3", "2/3", 0.8043], ["O", "2d", "1/3", "2/3", 0.6466], ["O", "6g", 0.0871, 0.3735, 0.8607]], "relaxed_in": "r²SCAN+U (U = 1 eV on Np)", "starting_structure": "a guess, made by putting other elements into another crystal's structure, and relaxing or resizing it with learned potentials"}, "values": {"sites": {"Rb": {"Vzz_1e21_V_per_m2": -3.88, "asymmetry": 0.0, "Vzz_axis": "along c (towards a neighbouring O)", "isotope": "87Rb", "quadrupole_coupling_size_MHz": 12.5, "highest_NQR_line_MHz": 6.27}, "Np": {"Vzz_1e21_V_per_m2": null}, "P": {"Vzz_1e21_V_per_m2": -2.67, "asymmetry": 0.0}, "O1": {"Vzz_1e21_V_per_m2": 7.72, "asymmetry": 0.0, "isotope": "17O", "quadrupole_coupling_size_MHz": 4.78, "highest_NQR_line_MHz": 1.43}, "O2": {"Vzz_1e21_V_per_m2": 8.69, "asymmetry": 0.15, "isotope": "17O", "quadrupole_coupling_size_MHz": 5.38, "highest_NQR_line_MHz": 1.61}}}, "ground_state": {"method": "r²SCAN+U", "program": "dft", "energy_above_hull_meV_per_atom": 0, "magnetic_order": "ferromagnetic", "kind_of_order_is_decided_in_this_method": false}, "notes_on_the_results": {"notes": ["In 10²¹ V/m², Vzz comes out as −10.1 (asymmetry 0.00) at Np. That isn't given as a value, since the f shell may be partly filled, and this calculation can't be relied on for which of its orbitals are filled.", "The remaining notes are on the crystal's structure and ground state.", "The magnetic order is undecided, since the lowest states are too close to rank with confidence.", "The electrons with a U may settle in several states, and this is the lowest that a search found in this cell."]}, "run_times": {"this_property": ["r²SCAN+U single point with electric field gradients (13 atoms, 196 k-points, spin-polarised): 13 s on 16 vCPUs (Intel Xeon)."]}}